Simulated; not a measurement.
{"formula": "Sr3Mg2Cu2As4", "space_group": "P-3m1", "property": "point defect", "of": {"defect": "Sr on Mg's site"}, "method": {"name": "HSE06 supercell at one k-point, with the atoms held where r²SCAN left them after a search in PBEsol, and corrected for its size", "program": "VASP 6.6.1, with our DFT code for the band gap and the permittivities, and pydefect 0.10.1 for the correction"}, "notes": ["Charges from +2 to −2 were calculated, in a supercell of 77 atoms whose images lie 11.4 Å apart. There, at one mean-value k-point, away from Γ, VASP relaxed 15 defect structures with PBEsol, and then, with r²SCAN, the best at each charge that the defect held. A relaxation stops, often at its first step in the second functional, once it is predicted to gain under 4 meV more in the first or 8 meV in the second, and that gain is counted. One that runs out of steps may have up to 50 meV left. The size correction (after Kumagai and Oba) uses a static permittivity of 15.8 to 16.1 by axis.", "VASP then ran HSE06 on one of the defect's structures and on the perfect cell, with the atoms held. Those are the states that were stable in r²SCAN or might become so, and the hybrid hasn't tested any other charge. The valence-band top is the perfect cell's highest level, moved by r²SCAN's step from its k-point to the true top, and the gap of 1.0 eV is HSE06's by our DFT code.", "An electron that might trap itself beside it wasn't sought. Only the nearest neighbours are listed, so longer bonds may be left out."], "values": {"host_band_gap_eV": 1.0, "stable_charges": [0], "transition_levels": []}, "structure": {"cell": {"a": 4.317, "c": 15.979}, "sites": [["Sr", "1a", 0, 0, 0], ["Sr", "2c", 0, 0, 0.265], ["Mg", "2d", "1/3", "2/3", 0.4405], ["Cu", "2d", "1/3", "2/3", 0.867], ["As", "2d", "1/3", "2/3", 0.1325], ["As", "2d", "1/3", "2/3", 0.6113]], "relaxed_in": "r²SCAN", "starting_structure": "a calculated one from the Alexandria database"}, "ground_state": {"method": "r²SCAN", "program": "our DFT code", "energy_above_hull_meV_per_atom": 7, "magnetic_order": "none"}, "notes_on_the_results": {"notes": ["The defect is neutral at every Fermi level, with no level found in the gap. No positive state was found to be stable in the gap. No negative state was found to be stable in the gap.", "Counting from the valence-band top, the study from r²SCAN's energies, in the same gap, has no level in the gap.", "At a charge of 0, it has 4 As at 2.85 to 2.96 Å and 3 Mg at 3.25 Å, where Mg had 4 As at 2.63 to 2.73 Å and 3 Mg at 3.14 Å.", "The remaining notes are on the crystal's structure and ground state.", "At its size, the gap in r²SCAN is typically 20 to 40% too narrow, by our tests, and can be under half the real one."], "on_the_method": {"known_error": "This sort of defect wasn't checked systematically, but donors' levels deeper than 0.1 eV were 0.3 eV from measured ones on average, and anion vacancies' 0.5 eV."}}, "run_times": {"this_property": ["Our DFT code, r²SCAN single point (11 atoms, 54 k-points): 9 s on 4 vCPUs (AMD EPYC).", "Our DFT code, HSE06 single point with band energies, 2 runs (11 atoms, 98 k-points, bands at 1 k-point): 71 to 73 s each on 16 vCPUs (AMD EPYC).", "Our DFT code, r²SCAN single point with band energies (11 atoms, 98 k-points, bands at 4 k-points): 9 s on 4 vCPUs (AMD EPYC).", "Our DFT code, r²SCAN DFPT Γ-point phonons, permittivity and Born charges with their ground state (11 atoms, 98 k-points, 242-point k-mesh for the density and further k-points of its own for the field's response): 2.4 min on 16 vCPUs (AMD EPYC).", "pydefect, finite-size charge corrections, 12 runs: 2 to 3 s each on 4 vCPUs (AMD EPYC), summing to 32 s.", "Its runs, timed or not, include those on the perfect crystal, and the semilocal search for the defect's structures."]}}